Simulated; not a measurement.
{"formula": "LiCuVO4", "space_group": "Imma", "property": "electronic permittivity and Born charges", "method": {"name": "HSE06 perturbation theory, with the ions held, on the structure from r²SCAN, in its magnetic order and averaged over that order's domains", "program": "dft", "known_error": "In our tests of HSE06 on 15 magnetic insulators, beside four in which it gave no value or didn't finish, the electronic permittivity was typically 6% from the measured one, and no crystal's mean error was much over 10%, except in two compounds of Eu, whose values were 20 and 51% too high."}, "notes": ["The indices and the reflectance, at normal incidence, hold well below the gap and above the vibrations, and the polarisability is by Clausius and Mossotti's relation. A single permittivity is a mean over directions, and the single index and the reflectance follow from the mean electronic permittivity. The principal indices are listed lowest first, and the birefringence is their spread.", "Tensors have x along a and y in the plane of a and b, and a Born tensor is that of the atom at its site's listed position, with a row for each direction of the field. An element's sites are numbered in the structure's order.", "The structure's stability wasn't tested in HSE06.", "The remaining notes are on the crystal's structure and ground state.", "r²SCAN can choose the wrong magnetic order, or give one to a crystal that really has none."], "caution": "Some of these results are doubtful; see the notes after them.", "values": {"electronic_permittivity": 4.23, "refractive_index": 2.06, "principal_refractive_indices": [1.958, 2.037, 2.172], "birefringence": 0.214, "reflectance_below_the_gap": 0.12, "electronic_polarisability_Å3_per_formula_unit": 8.78, "electronic_permittivity_tensor": [[4.72, 0, 0], [0, 4.15, 0], [0, 0, 3.83]], "born_charges_e": [{"site": "Li", "mean": 1.37, "tensor": [[1.02, 0, -0.2], [0, 1.71, 0], [-0.34, 0, 1.38]]}, {"site": "Cu", "mean": 2.29, "tensor": [[2.72, 0, 0], [0, 2.28, -0.69], [0, -0.79, 1.87]]}, {"site": "V", "mean": 3.9, "tensor": [[4.71, 0, 0], [0, 3.46, 0], [0, 0, 3.53]]}, {"site": "O1", "mean": -1.68, "tensor": [[-0.95, 0, 0], [0, -2.3, 0.98], [0, 1.03, -1.79]]}, {"site": "O2", "mean": -2.1, "tensor": [[-3.28, 0, 1.26], [0, -1.43, 0], [1.06, 0, -1.61]]}]}, "structure": {"cell": {"a": 5.638, "b": 5.739, "c": 8.764}, "sites": [["Li", "4c", 0.25, 0.25, 0.25], ["Cu", "4a", 0, 0, 0], ["V", "4e", 0, 0.25, 0.6164], ["O", "8h", 0, 0.0137, 0.7269], ["O", "8i", 0.2366, 0.25, -0.001]], "relaxed_in": "r²SCAN", "starting_structure": "a measured one from the Crystallography Open Database"}, "ground_state": {"method": "r²SCAN", "program": "dft", "energy_above_hull_meV_per_atom": 5, "magnetic_order": "antiferromagnetic"}, "notes_on_the_results": {"notes": ["Where the gap without exact exchange is narrow or closed, as it is here, HSE06's electronic permittivity can be far off.", "The remaining notes are on the crystal's structure and ground state.", "Learned potentials relaxed some other structures of this formula and put them higher, and DFT didn't calculate them, so one may still be lower.", "Without a U, the gap in r²SCAN of a compound with moments on an open d shell can be several times too narrow."]}, "run_times": {"this_property": ["HSE06 single point (28 atoms, 30 k-points, spin-polarised): 95 s on 16 vCPUs (Intel Xeon).", "HSE06 DFPT permittivity and Born charges with their ground state (28 atoms, 30 k-points, spin-polarised): 34 min on 32 vCPUs (AMD EPYC).", "Together these used 19 vCPU-hours."]}}